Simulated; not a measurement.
{"material": "amorphous SiO₂/largely crystalline HfO₂ with an oxide layer of 75% Sn and 25% Tm", "family": "dipole layers between amorphous silica and largely crystalline hafnia", "design": {"dopant": "Sn", "codopant": "Tm", "share": 25}, "added_cations_1e14_per_cm2": {"Sn": 5.44, "Tm": 1.81}, "method": "Learned potentials made this structure. NEP89 quenched the two films, and PET-MAD relaxed them, and then, with every mass set to 25 u, melted the middle of the stack at 5000 K, held it at 3200 K for 4.5 ps, cooled it to 1400 K in 9 ps and then to 100 K, and relaxed it. r²SCAN in our DFT code at 500 eV (PAW, Γ point, dipole correction) then relaxed it for up to 12 steps, towards 0.12 eV/Å. Atoms tagged 0 stayed where the potentials put them, and those tagged 2 moved as one body. The undoped stacks' and crystalline oxides' values were calculated beforehand in our DFT code, with the same PAW files. A threshold shift is the vacuum step of a blank, which is the same stack with a layer of HfO₂, less this stack's. The learned potential is poor for open 4f shells, so it melted Lu in place of Tm, and only the DFT relaxation tells the two apart. There Tm is trivalent, with its 4f electrons held in the core, so their levels are left out of the gap.", "check_against_measurements": "This method missed its check: for six elements, differences between mean shifts were 0.32 V off, where 0.25 was allowed and predicting no change gives 0.44. That supports a large change's direction, and not its size. The other quantities are unchecked. No measured shift was compared for Sn. No measured shift was compared for Tm.", "limits": "There is no silicon channel, gate metal or fixed charge, and the layer was put at the interface by hand. The potentials have no explicit long-range electrostatics. PET-MAD's energies favour large dipoles more than r²SCAN's do, so it probably exaggerates differences between layers. The slab's free faces can set its gap. The melt's height is fixed by an assumed volume for each oxide, which the added thickness mostly repeats.", "note": "This is one small glass. Its step scatters from glass to glass by 0.6 to 1.2 V, depending on the layer, so only the mean of many is a prediction. A state's shares are as our DFT code divides it among the atoms, and another division would give other shares.", "caution": "Some of these results are doubtful; see the notes after them.", "zero_of_the_shifts": "The blank only adds HfO₂ to HfO₂, which should shift nothing, yet its vacuum step lies 0.26 ± 0.05 V from that of the stack with no layer, for an unknown cause. So the zero of these shifts is unsure by about that much, and those from the blank were mostly more negative than the measured ones. This layer's mean shift is negative from the blank and positive from the stack with no layer, so the calculation doesn't show which way it moves a threshold.", "threshold_shift_of_all_cells_V": {"mean": -0.07, "standard_error": 0.075, "cells": 117, "mean_from_the_stack_with_no_layer": 0.19}, "r2SCAN": {"vacuum_step_hafnia_less_silica_eV": -2.236, "slab_gap_eV": 2.699, "highest_filled_state_shares": {"O": 0.96, "Si": 0.03, "Hf": 0.0, "Sn": 0.01, "Tm": 0.0}, "lowest_empty_state_shares": {"O": 0.55, "Si": 0.0, "Hf": 0.14, "Sn": 0.29, "Tm": 0.02}, "threshold_shift_V": 0.414, "largest_force_left_eV_per_angstrom": 0.092, "dopants": {"Sn": {"effective_coordination_number": 4.67, "oxygen_bond_angstrom": 2.012, "share_of_its_oxygens_on_Si": 0.46, "share_of_its_oxygens_on_Hf": 0.43}, "Tm": {"effective_coordination_number": 4.62, "oxygen_bond_angstrom": 2.182, "share_of_its_oxygens_on_Si": 0.36, "share_of_its_oxygens_on_Hf": 0.55}}, "Si_O_Si_bridges": 40, "oxygens_on_one_Si": 16, "O_O_bonds": 0}, "structure_from_the_learned_potentials": {"cell_angstrom": [10.5, 10.5, 29.0], "elements": "O O Si O O O O O O Si Si Si Si O O Si O Si O O O Si Si O O Si O O Si O O O O Si O Si Si O O Si O O O O O O O O Si O O O Si O O O O Si Si Si Si O Si Si O O O O O Si O O Hf O O Hf O Hf Hf O O O Hf Hf O O Hf O Hf O Hf O O O Hf O Hf O O O O O Hf O O O O O O O O O O O O O O O O Hf O O Hf Hf O O O Hf O O Hf Hf O O O Hf O O Hf Hf O Hf Hf Hf O O O O Sn Sn O Sn O O O Sn Tm O Sn O O O O O Sn Tm O", "tags": "11001001010010001110111011101010100111100110100101100101011000010011101021212121212121112222221211111221222211121111211111121122221122221221212211111111111111111111111", "positions_angstrom": [[9.878, 2.697, 12.635], [4.245, 8.781, 9.708], [0.344, 5.976, 6.057], [9.718, 9.804, 5.245], [2.464, 2.874, 12.205], [4.152, 6.838, 7.744], [7.251, 0.693, 5.13], [10.15, 4.758, 10.581], [0.529, 8.757, 7.364], [4.444, 10.171, 12.844], [0.458, 9.596, 8.736], [3.5, 6.407, 6.317], [6.175, 5.191, 11.968], [6.832, 5.11, 6.607], [0.654, 3.058, 7.788], [5.507, 4.121, 6.475], [6.895, 10.45, 9.622], [6.578, 8.097, 13.081], [7.942, 5.289, 9.042], [6.113, 8.684, 7.749], [3.552, 3.279, 9.827], [5.109, 3.597, 9.597], [8.675, 5.436, 10.508], [4.323, 5.068, 5.86], [7.481, 9.094, 12.169], [2.715, 2.27, 10.716], [1.19, 0.009, 18.054], [5.189, 3.599, 7.983], [0.237, 2.072, 9.02], [5.562, 2.706, 5.603], [5.388, 4.875, 10.56], [8.28, 10.356, 7.333], [5.325, 0.46, 11.748], [6.818, 10.139, 8.016], [4.544, 0.043, 5.213], [2.717, 1.056, 14.936], [0.748, 6.376, 14.094], [3.103, 0.769, 10.272], [9.536, 9.304, 9.384], [5.759, 1.071, 5.767], [3.595, 9.379, 7.364], [6.052, 6.785, 12.262], [6.015, 2.365, 10.083], [9.48, 6.137, 6.986], [1.179, 2.517, 10.243], [8.721, 3.647, 7.337], [3.735, 7.748, 5.355], [1.649, 9.159, 9.765], [0.486, 8.895, 5.73], [9.355, 2.001, 9.898], [8.656, 6.991, 10.684], [1.92, 6.02, 6.534], [4.563, 8.34, 8.168], [7.699, 1.446, 11.798], [1.916, 9.595, 5.285], [7.712, 4.748, 11.634], [0.292, 7.362, 5.16], [3.042, 9.636, 10.424], [6.486, 1.012, 10.797], [8.717, 0.44, 5.861], [3.476, 9.358, 5.735], [0.119, 4.393, 5.578], [10.071, 3.192, 6.572], [9.277, 1.629, 11.513], [9.642, 1.796, 5.86], [0.574, 0.648, 8.36], [1.972, 2.468, 14.973], [3.996, 4.237, 15.832], [1.024, 7.895, 14.701], [8.234, 5.179, 7.474], [9.328, 0.231, 14.736], [5.866, 0.78, 7.363], [6.652, 5.775, 22.344], [9.447, 7.056, 16.583], [4.903, 6.888, 22.053], [6.61, 6.398, 18.259], [6.65, 4.402, 23.816], [4.855, 4.043, 19.728], [1.404, 3.111, 23.444], [7.963, 4.266, 14.812], [3.154, 4.402, 23.815], [6.646, 10.4, 20.273], [8.403, 8.361, 23.44], [3.241, 1.416, 18.37], [1.405, 9.616, 21.857], [3.944, 0.809, 13.895], [8.476, 4.129, 19.813], [10.143, 2.995, 19.566], [3.152, 5.775, 22.341], [3.152, 9.652, 23.816], [10.153, 0.528, 22.34], [10.153, 4.404, 23.816], [3.153, 1.961, 23.87], [6.653, 7.211, 23.869], [1.301, 9.303, 19.738], [1.404, 4.366, 21.86], [2.12, 4.014, 16.243], [1.55, 5.688, 12.823], [6.642, 5.412, 20.175], [4.768, 2.696, 18.114], [3.511, 7.75, 16.793], [8.401, 4.366, 21.861], [8.403, 3.111, 23.443], [10.246, 5.508, 20.14], [10.153, 1.963, 23.868], [3.152, 7.21, 23.866], [4.903, 1.64, 22.053], [10.153, 7.214, 23.868], [3.174, 0.626, 16.447], [3.062, 8.276, 19.892], [10.004, 0.206, 11.831], [8.401, 9.616, 21.856], [10.067, 8.318, 20.005], [6.554, 5.809, 16.305], [7.995, 7.93, 18.732], [5.089, 0.195, 18.214], [8.402, 6.89, 22.052], [3.161, 5.455, 20.255], [6.918, 2.9, 19.402], [5.897, 4.137, 15.255], [1.671, 2.684, 17.935], [8.434, 5.32, 18.269], [8.457, 9.645, 19.74], [6.652, 0.525, 22.343], [10.172, 0.336, 20.142], [3.136, 2.916, 19.986], [10.152, 9.654, 23.809], [1.404, 8.361, 23.44], [4.902, 9.613, 21.859], [1.404, 1.642, 22.053], [9.862, 6.892, 18.491], [1.515, 4.116, 19.681], [4.904, 4.364, 21.858], [6.654, 1.961, 23.869], [6.653, 9.652, 23.815], [4.903, 8.359, 23.442], [1.849, 5.239, 18.041], [8.402, 1.642, 22.052], [3.152, 0.525, 22.344], [3.258, 6.813, 18.451], [1.402, 6.891, 22.051], [4.825, 9.46, 19.778], [10.152, 5.776, 22.344], [4.904, 3.11, 23.442], [7.364, 7.682, 14.411], [4.805, 5.377, 18.276], [0.128, 8.281, 12.362], [5.287, 9.0, 13.543], [9.141, 8.763, 11.184], [6.529, 1.59, 17.879], [1.222, 7.841, 18.177], [0.802, 4.05, 12.028], [1.686, 10.341, 14.603], [9.768, 2.577, 16.644], [5.659, 4.404, 13.302], [0.048, 9.651, 13.721], [1.959, 8.946, 16.352], [9.699, 6.115, 13.749], [8.361, 6.19, 15.19], [5.317, 7.796, 18.892], [1.141, 5.383, 15.338], [6.712, 2.298, 16.008], [3.115, 0.259, 20.081], [8.344, 0.585, 18.211], [10.29, 1.514, 18.175], [8.784, 2.262, 14.9], [3.198, 9.462, 12.034]]}, "structure_after_r2SCAN": {"cell_angstrom": [10.5, 10.5, 29.0], "elements": "O O Si O O O O O O Si Si Si Si O O Si O Si O O O Si Si O O Si O O Si O O O O Si O Si Si O O Si O O O O O O O O Si O O O Si O O O O Si Si Si Si O Si Si O O O O O Si O O Hf O O Hf O Hf Hf O O O Hf Hf O O Hf O Hf O Hf O O O Hf O Hf O O O O O Hf O O O O O O O O O O O O O O O O Hf O O Hf Hf O O O Hf O O Hf Hf O O O Hf O O Hf Hf O Hf Hf Hf O O O O Sn Sn O Sn O O O Sn Tm O Sn O O O O O Sn Tm O", "tags": "11001001010010001110111011101010100111100110100101100101011000010011101021212121212121112222221211111221222211121111211111121122221122221221212211111111111111111111111", "positions_angstrom": [[9.942, 2.559, 12.632], [4.254, 8.743, 9.71], [0.344, 5.976, 6.057], [9.718, 9.804, 5.245], [2.465, 2.755, 12.236], [4.152, 6.838, 7.744], [7.251, 0.693, 5.13], [10.169, 4.687, 10.55], [0.529, 8.757, 7.364], [4.548, 10.002, 12.821], [0.458, 9.596, 8.736], [3.5, 6.407, 6.317], [6.215, 5.061, 11.955], [6.832, 5.11, 6.607], [0.654, 3.058, 7.788], [5.507, 4.121, 6.475], [6.942, 10.401, 9.62], [6.678, 7.932, 13.089], [7.951, 5.282, 9.042], [6.113, 8.684, 7.749], [3.578, 3.2, 9.844], [5.124, 3.527, 9.591], [8.69, 5.358, 10.505], [4.323, 5.068, 5.86], [7.562, 8.982, 12.225], [2.744, 2.199, 10.744], [1.349, -0.473, 17.977], [5.189, 3.599, 7.983], [0.254, 2.069, 9.018], [5.562, 2.706, 5.603], [5.402, 4.793, 10.565], [8.28, 10.356, 7.333], [5.399, 0.317, 11.731], [6.818, 10.139, 8.016], [4.544, 0.043, 5.213], [2.834, 0.715, 14.911], [0.904, 6.055, 14.056], [3.13, 0.702, 10.318], [9.537, 9.256, 9.373], [5.759, 1.071, 5.767], [3.595, 9.379, 7.364], [6.099, 6.647, 12.277], [6.033, 2.297, 10.092], [9.48, 6.137, 6.986], [1.22, 2.493, 10.23], [8.721, 3.647, 7.337], [3.735, 7.748, 5.355], [1.645, 9.151, 9.772], [0.486, 8.895, 5.73], [9.39, 1.946, 9.918], [8.635, 6.897, 10.781], [1.92, 6.02, 6.534], [4.563, 8.34, 8.168], [7.747, 1.344, 11.801], [1.916, 9.595, 5.285], [7.744, 4.612, 11.61], [0.292, 7.362, 5.16], [3.053, 9.576, 10.438], [6.527, 0.947, 10.793], [8.717, 0.44, 5.861], [3.476, 9.358, 5.735], [0.119, 4.393, 5.578], [10.071, 3.192, 6.572], [9.327, 1.51, 11.509], [9.642, 1.796, 5.86], [0.574, 0.648, 8.36], [1.961, 2.05, 14.998], [4.131, 3.755, 15.797], [1.094, 7.567, 14.665], [8.234, 5.179, 7.474], [9.562, -0.087, 14.78], [5.866, 0.78, 7.363], [6.843, 5.19, 22.267], [9.603, 6.581, 16.506], [5.094, 6.304, 21.976], [6.8, 5.916, 18.191], [6.842, 3.817, 23.739], [5.051, 3.54, 19.641], [1.596, 2.527, 23.367], [8.086, 3.926, 14.763], [3.345, 3.818, 23.738], [6.834, 9.845, 20.204], [8.594, 7.777, 23.363], [3.427, 0.949, 18.319], [1.597, 9.032, 21.78], [4.08, 0.652, 13.88], [8.664, 3.611, 19.719], [10.33, 2.457, 19.551], [3.343, 5.19, 22.264], [3.344, 9.067, 23.739], [10.344, -0.056, 22.263], [10.344, 3.82, 23.74], [3.344, 1.377, 23.794], [6.844, 6.627, 23.792], [1.48, 8.783, 19.65], [1.596, 3.781, 21.783], [2.256, 3.623, 16.186], [1.709, 5.528, 12.733], [6.835, 4.876, 20.104], [4.966, 2.207, 18.04], [3.691, 7.288, 16.738], [8.592, 3.782, 21.784], [8.594, 2.526, 23.366], [10.425, 4.975, 20.064], [10.344, 1.379, 23.791], [3.343, 6.626, 23.789], [5.094, 1.055, 21.976], [10.344, 6.63, 23.791], [3.326, 0.223, 16.388], [3.243, 7.76, 19.827], [10.047, 0.084, 11.838], [8.592, 9.031, 21.779], [10.252, 7.791, 19.914], [6.675, 5.461, 16.22], [8.18, 7.424, 18.653], [5.281, -0.288, 18.141], [8.594, 6.306, 21.975], [3.349, 4.922, 20.176], [7.118, 2.375, 19.313], [6.026, 3.788, 15.18], [1.832, 2.211, 17.889], [8.609, 4.821, 18.186], [8.639, 9.122, 19.656], [6.844, -0.059, 22.266], [10.353, -0.204, 20.071], [3.329, 2.401, 19.91], [10.343, 9.07, 23.732], [1.595, 7.777, 23.363], [5.094, 9.028, 21.782], [1.596, 1.058, 21.976], [10.058, 6.378, 18.396], [1.693, 3.596, 19.612], [5.095, 3.779, 21.781], [6.845, 1.377, 23.792], [6.845, 9.068, 23.738], [5.095, 7.774, 23.365], [1.985, 4.774, 17.988], [8.594, 1.058, 21.975], [3.344, -0.059, 22.267], [3.443, 6.328, 18.383], [1.594, 6.307, 21.974], [5.008, 8.959, 19.695], [10.343, 5.192, 22.267], [5.095, 2.526, 23.365], [7.516, 7.431, 14.372], [4.997, 4.877, 18.201], [0.195, 8.088, 12.266], [5.385, 8.84, 13.557], [9.178, 8.68, 11.162], [6.716, 1.111, 17.758], [1.411, 7.358, 18.089], [0.807, 3.946, 11.985], [1.907, 9.945, 14.509], [9.853, 2.208, 16.705], [5.736, 4.233, 13.284], [0.214, 9.375, 13.669], [2.155, 8.533, 16.28], [9.869, 5.709, 13.678], [8.47, 5.865, 15.062], [5.497, 7.29, 18.842], [1.347, 5.022, 15.247], [6.884, 1.914, 15.933], [3.292, -0.268, 19.994], [8.514, 0.084, 18.135], [10.453, 1.027, 18.115], [8.951, 1.94, 14.882], [3.264, 9.337, 12.037]]}, "notes_on_the_results": {"known_limit": "Where our DFT code holds a lanthanide's 4f shell in the core, it uses pslibrary's PAW files with an added f projector. That projector was set by agreement with VASP, so a repeat in VASP isn't wholly independent. "}, "run_times": ["melt and quench of 2 cells with the learned potential PET-MAD, 64 runs (167 atoms): 2,134 to 5,450 s each on 4 vCPUs (AMD EPYC, Intel Xeon).", "r²SCAN relaxation in our DFT code, 127 runs (167 atoms): 148 to 1,973 s each on 16 vCPUs (AMD EPYC, Intel Xeon).", "HSE06 single point in our DFT code, 4 runs (167 atoms): 492 to 807 s each on 16 vCPUs (AMD EPYC)."]}